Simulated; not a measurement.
{"series": "Guests making the same hops into vacancies of amorphous WN, in which only the guest changes", "guest": "Ir", "host": "amorphous WN", "what": "One Ir atom on a site of W, hopping into a vacancy of that site's element beside it. A real glass needn't diffuse by vacancies, which can close up, above all when it's warm.", "method": "Plane-wave PAW DFT in our DFT code, in neutral cells at the host's own lattice, with a Gaussian smearing of 0.1 eV and no vibrational terms. r²SCAN relaxed the atoms to about 0.025 eV/Å, and ran climbing-image elastic bands to 0.06, at the one k-point (¼, ¼, ¼) and without the program's default test that a top has only one unstable direction. Its energies are single points with a search for lower electronic states, on a shifted 2×2×2 mesh, with a smooth cutoff centred on 570 eV, and are extrapolated to no smearing. PBEsol and RPBE have the same structures, scaled to the host's volume in that functional, with no relaxation or search of their own, so a very low barrier can come out negative. They start from r²SCAN's state, or for a foreign guest from V to Ni afresh, with a moment on it.", "search": "The learned potential PET-MAD-S 1.6 tried 24 random vacancies, each with up to three of its nearest like atoms. 24 stayed open at both ends of a hop with a barrier, and each took its easiest such hop. r²SCAN ran 12 of them for the host's own atom, and these are among those that it confirmed. So they aren't a fair sample of all its sites, and probably favour that atom over a guest. A guest starts from that atom's band. The potential also relaxed three bowed paths for it, and r²SCAN ran the lowest that went another way, if that was about as low. Other neighbours' hops, and the vacancy's way back round the guest, weren't tried.", "definitions": "The substitution energy is that of exchanging a host atom for the guest, with both elements as reservoirs. It and the binding count from any lower state to which the host relaxed once its atom was put back (host_settled_by_eV). A vacancy's formation energy is against its own element too. The binding is positive where the guest makes the vacancy cheaper to form. The barrier is the path's top over its start. The activation over the host's own atom is the guest's barrier, less that atom's on the same hop and less the binding. An element's reference is its crystal, relaxed in each functional: face-centred cubic Ir; body-centred cubic W. A rate is (kT/h) exp(−barrier/kT), with that prefactor assumed, for a guest that is already at the start. It ignores the hop back, and so is no rate of diffusion. Neighbours lie within 0.45 Å of the sum of the two covalent radii. Charges and volumes are Bader's, and are null where the program warned of unstable basins at or beside the guest, and for Be, whose charges proved erratic. Moments are Hirshfeld's, and in a host that is otherwise no magnet a small one on the cell alone may be an artefact. atoms_near lists those within 3.6 Å of the guest, by their x, y and z from it in Å. band is at the one k-point, and gives each image's distance of the guest from its start in Å, and its energy in eV. Of the other bands, an unfinished one was usually stopped as too high, so its top is no saddle, and one to no well ends under 0.05 eV below its top. band's_warnings are the program's own codes. estimated_change_at_a_relaxed_volume_eV comes from the pressures and the bulk modulus, and isn't included in any value.", "lab_check": "This sort of host hasn't been checked. In metallic glasses, changes between guests in the main method's mean activation over the host's own atom missed those in measured activation energies of diffusion by 105% of their size.", "known_errors": "Sites differ, and one guest's barriers in one host scatter by a median 60% of their mean. A missed path leaves a barrier too high. Twice as many bowed paths from another seed moved 48 barriers by a mean of 0.000 eV (0.0% of their mean size). Going from the one k-point to the mesh moved 1309 barriers of voids and vacancies by a mean of 0.05 eV (5% of their mean size), and a 3×3×3 mesh then moved 16 voids' barriers by a mean of 0.02 eV (1% of their mean size). VASP's r²SCAN, on the same structures, differed from 23 barriers by a mean of 0.005 eV (0.5% of their mean size). The test of a top's order left 13 voids' barriers unchanged, 12 of them in metallic glasses. Three more, in trial cells of nitrides, gave no comparison, as the repeat found a lower start. No larger cell was tried.", "the_host": {"cells": "3 periodic cells with no surface, chosen from four or five for a low energy and no strong Bragg peak, though so small a cell can be partly ordered or demixed. Learned potentials quenched them from the melt (NEP89, under 1 GPa, at about 200 and 500 K/ps; PET-MAD-S 1.6 at about 300 K/ps), with springs to keep hot anions from pairing. The learned PET-MAD-S 1.6 annealed each briefly and kept whichever of 360 or more local disturbances, swaps of unlike atoms among them, lowered it, and r²SCAN relaxed it to about zero stress. Such a glass can still settle further, and a deposited film can be more porous, less pure or crystalline.", "atoms_in_a_cell": {"N": 56, "W": 56}, "in_r²SCAN_without_spin": {"density_g_cm3": 14.01, "one_cell's_rough_bulk_modulus_GPa": 280, "states_at_the_Fermi_level_per_eV_and_atom": 0.3, "mean_Bader_charges_e": {"N": -1.47, "W": 1.47}}}, "over_the_hops": {"on_W_sites": {"substitution_energy_eV": {"count": 4, "mean": {"r²SCAN": 1.59, "PBEsol": 1.78, "RPBE": 1.53}, "r²SCAN's_range": [0.69, 2.27], "r²SCAN's_standard_error": 0.38, "methods'_agreement_beyond_0.05_eV": {"on_each_member's_sign": {"agree": 4, "disagree": 0}, "on_each_pair's_order": {"agree": 6, "disagree": 0}}}, "binding_to_the_vacancy_eV": null, "barrier_eV": {"count": 4, "mean": {"r²SCAN": 0.99, "PBEsol": 0.98, "RPBE": 0.96}, "r²SCAN's_range": [0.36], "r²SCAN's_standard_error": 0.24, "methods'_agreement_beyond_0.05_eV": {"on_each_member's_sign": {"agree": 4, "disagree": 0}, "on_each_pair's_order": {"agree": 5, "disagree": 0, "too_close_to_tell": 1}}}, "activation_over_the_host's_own_atom_eV": null}}, "hops": [{"hop": 1, "cell": 1, "between_sites_of": "W", "no_binding": "Beside the vacancy the guest led to an arrangement that is lower for the host's own atom too, and that gain would count as binding.", "doubts": ["At the start, the guest lies over 1 Å from its place in the hop of the host's own atom."], "barrier_eV": {"PBEsol": 1.36, "RPBE": 1.38}, "end_over_start_eV": {"r²SCAN": 0.37, "PBEsol": 0.28, "RPBE": 0.49}, "substitution_energy_eV": {"r²SCAN": 0.69, "PBEsol": 1.03, "RPBE": 0.69}, "barrier_of_the_host's_own_atom_eV": {"r²SCAN": 0.86, "PBEsol": 0.86, "RPBE": 0.79}, "vacancy's_formation_energy_with_no_guest_eV": {"PBEsol": 2.28, "RPBE": 1.37}, "log10_of_the_hop's_rate_per_s": {"100 °C": {"r²SCAN": -7.7, "PBEsol": -5.5, "RPBE": -5.7, "spread": 2.2}, "400 °C": {"r²SCAN": 1.8, "PBEsol": 3.0, "RPBE": 2.8, "spread": 1.2}}, "in_r²SCAN": {"with_no_vacancy": {"distance_from_the_site_Å": 0.5, "neighbours": {"N": {"count": 2, "shortest_Å": 1.99, "mean_Å": 2.06}, "W": {"count": 8, "shortest_Å": 2.55, "mean_Å": 2.9}}, "charge_e": -0.15, "volume_Å³": 17.0, "moment_μB": 0.0}, "at_the_start": {"neighbours": {"N": {"count": 2, "shortest_Å": 2.0, "mean_Å": 2.01}, "W": {"count": 8, "shortest_Å": 2.67, "mean_Å": 2.98}}, "charge_e": -0.12, "volume_Å³": 18.0, "moment_μB": 0.0, "atoms_near": "N -0.26 1.33 1.47; N 0.06 -1.06 -1.72; W 1.81 -1.70 -0.98; W 1.91 1.62 -1.01; N 0.25 2.17 -1.76; W 0.43 -2.42 1.38; N -1.09 -1.38 2.26; W 0.30 -0.05 2.88; W -1.73 1.94 -1.47; W 2.67 -0.71 1.23; N 2.51 -0.03 -1.96; W -1.22 -0.65 -2.94; N -2.66 -1.96 0.35; N -2.83 1.87 0.23; N -2.89 0.16 -1.79; W -2.07 1.93 2.00; W -3.49 -0.18 0.17; W 1.08 2.61 2.11; N 0.93 -3.45 -0.36"}, "at_the_top": {"neighbours": {"N": {"count": 2, "shortest_Å": 1.97, "mean_Å": 2.01}, "W": {"count": 6, "shortest_Å": 2.67, "mean_Å": 2.92}}, "charge_e": 0.14, "volume_Å³": 17.5, "moment_μB": 0.0}, "moving_most_across_the_top": "the guest", "at_the_end": {"neighbours": {"N": {"count": 4, "shortest_Å": 2.03, "mean_Å": 2.06}, "W": {"count": 8, "shortest_Å": 2.76, "mean_Å": 3.1}}, "charge_e": 0.59, "volume_Å³": 15.3, "moment_μB": 0.0}, "jump_Å": 3.23, "neighbours_left_behind": 6, "other_atoms_that_moved_over_1_Å": [], "band": [[0.0, 0.0], [0.3, 0.33], [1.0, 1.46], [1.4, 1.41], [1.7, 1.45], [2.3, 0.82], [2.5, 0.7], [3.0, 0.49], [3.3, 0.25], [3.3, 0.23], [3.2, 0.27]], "band's_warnings": ["neb_end_point"], "moved_with_spin": false, "rise_in_the_cell's_pressure_from_start_to_top_GPa": -0.16, "estimated_change_at_a_relaxed_volume_eV": {"barrier": 0.01}}}, {"hop": 2, "cell": 1, "between_sites_of": "W", "left_the_site": "With no vacancy beside it, the guest slid 1.1 Å off the site.", "no_binding": "The guest's places with and without the vacancy are 1.4 Å apart, so the difference between two sites might count as binding.", "barrier_eV": {"r²SCAN": 0.91, "PBEsol": 0.85, "RPBE": 0.94}, "end_over_start_eV": {"r²SCAN": 0.55, "PBEsol": 0.34, "RPBE": 0.42}, "substitution_energy_eV": {"r²SCAN": 1.22, "PBEsol": 1.32, "RPBE": 1.13}, "barrier_of_the_host's_own_atom_eV": {"r²SCAN": 0.85, "PBEsol": 0.78, "RPBE": 0.73}, "vacancy's_formation_energy_with_no_guest_eV": {"r²SCAN": 1.59, "PBEsol": 1.97, "RPBE": 1.27}, "log10_of_the_hop's_rate_per_s": {"100 °C": {"r²SCAN": 0.6, "PBEsol": 1.4, "RPBE": 0.2, "spread": 1.2}, "400 °C": {"r²SCAN": 6.3, "PBEsol": 6.8, "RPBE": 6.1, "spread": 0.7}}, "in_r²SCAN": {"with_no_vacancy": {"distance_from_the_site_Å": 1.1, "neighbours": {"N": {"count": 3, "shortest_Å": 2.01, "mean_Å": 2.17}, "W": {"count": 8, "shortest_Å": 2.68, "mean_Å": 2.93}}, "charge_e": -0.03, "volume_Å³": 17.7, "moment_μB": 0.0}, "at_the_start": {"neighbours": {"N": {"count": 3, "shortest_Å": 1.97, "mean_Å": 2.03}, "W": {"count": 5, "shortest_Å": 2.62, "mean_Å": 2.98}}, "charge_e": 0.39, "volume_Å³": 18.4, "moment_μB": 0.0, "atoms_near": "N -0.98 -0.82 1.50; N -0.83 -1.13 -1.44; N 1.27 0.55 1.58; W 2.16 1.49 -0.10; W 0.41 2.32 1.67; W -1.02 0.33 -2.74; N 2.79 -0.41 -0.86; N -3.00 0.87 0.03; W -0.98 -2.77 1.22; W -0.51 3.08 -0.87; W -0.23 -3.28 -1.32; N 1.29 -2.49 -2.19"}, "at_the_top": {"neighbours": {"N": {"count": 4, "shortest_Å": 1.97, "mean_Å": 2.17}, "W": {"count": 6, "shortest_Å": 2.5, "mean_Å": 2.99}}, "charge_e": 0.22, "volume_Å³": 17.5, "moment_μB": 0.0, "atoms_near": "N -1.32 1.29 0.68; N 1.02 -1.35 -1.13; N 0.77 -0.72 1.85; W 0.72 0.33 -2.37; N -1.11 -2.22 0.50; W -2.15 0.98 -1.17; W -0.67 -2.18 -1.84; W 1.21 2.93 -0.44; N -1.09 1.21 -2.86; W 0.77 -2.79 1.65; W -2.88 -1.65 -0.36; W -2.97 0.69 1.69; N 0.45 3.18 1.58"}, "moving_most_across_the_top": "the guest", "at_the_end": {"neighbours": {"N": {"count": 4, "shortest_Å": 1.98, "mean_Å": 2.06}, "W": {"count": 7, "shortest_Å": 2.68, "mean_Å": 2.94}}, "charge_e": 0.38, "volume_Å³": 16.4, "moment_μB": 0.0}, "jump_Å": 2.3, "neighbours_left_behind": 4, "other_atoms_that_moved_over_1_Å": [], "band": [[0.0, 0.0], [0.4, 0.31], [1.1, 0.68], [0.8, 0.65], [0.1, 0.03], [0.7, 0.63], [1.3, 0.64], [1.8], [2.3, 0.64]], "moved_with_spin": false, "rise_in_the_cell's_pressure_from_start_to_top_GPa": 0.13, "estimated_change_at_a_relaxed_volume_eV": {"barrier": 0.0}}}, {"hop": 3, "cell": 2, "between_sites_of": "W", "no_binding": "The guest's places with and without the vacancy are 2.0 Å apart, so the difference between two sites would count as binding.", "doubts": ["At the start, the guest lies over 1 Å from its place in the hop of the host's own atom."], "barrier_eV": {"r²SCAN": 0.36, "PBEsol": 0.31, "RPBE": 0.3}, "end_over_start_eV": {"r²SCAN": -1.83, "PBEsol": -1.83, "RPBE": -1.78}, "substitution_energy_eV": {"r²SCAN": 2.18, "PBEsol": 2.3, "RPBE": 2.12}, "barrier_of_the_host's_own_atom_eV": {"r²SCAN": 1.75, "PBEsol": 1.77, "RPBE": 1.7}, "vacancy's_formation_energy_with_no_guest_eV": {"r²SCAN": 1.21, "PBEsol": 1.61, "RPBE": 0.85}, "log10_of_the_hop's_rate_per_s": {"100 °C": {"r²SCAN": 8.0, "PBEsol": 8.7, "RPBE": 8.9, "spread": 0.9}, "400 °C": {"r²SCAN": 10.5, "PBEsol": 10.8, "RPBE": 10.9, "spread": 0.4}}, "in_r²SCAN": {"with_no_vacancy": {"distance_from_the_site_Å": 0.2, "neighbours": {"N": {"count": 5, "shortest_Å": 2.02, "mean_Å": 2.14}, "W": {"count": 5, "shortest_Å": 2.59, "mean_Å": 2.83}}, "charge_e": 0.63, "volume_Å³": 15.0, "moment_μB": 0.0}, "at_the_start": {"neighbours": {"N": {"count": 4, "shortest_Å": 1.96, "mean_Å": 2.05}, "W": {"count": 4, "shortest_Å": 2.63, "mean_Å": 2.92}}, "charge_e": 0.7, "volume_Å³": 16.3, "moment_μB": 0.0, "atoms_near": "N -1.66 0.12 1.02; N 1.37 -0.71 1.28; N 0.72 1.80 0.65; N -0.40 0.54 -2.07; W 1.25 -2.32 -0.01; W 0.38 -1.36 -2.23; W 2.56 1.04 1.02; N 2.24 -0.47 -2.21; N -0.27 -3.21 0.60; N -1.73 -1.53 -2.42; N -2.74 -1.99 0.11; W -1.45 -2.98 -1.02; W -3.04 -0.78 1.66"}, "at_the_top": {"neighbours": {"N": {"count": 4, "shortest_Å": 1.9, "mean_Å": 2.12}, "W": {"count": 6, "shortest_Å": 2.75, "mean_Å": 3.14}}, "charge_e": 0.67, "volume_Å³": 17.5, "moment_μB": 0.0, "atoms_near": "N -1.35 -0.03 1.34; N 0.99 1.63 0.74; N 0.18 0.34 -2.03; N 1.77 -0.87 1.48; W 0.88 -1.56 -2.09; W 1.59 -2.38 0.19; N -1.27 -1.68 -2.21; W -1.75 0.49 -2.55; W 2.83 0.86 1.17; N -2.35 -2.12 0.31; N 2.63 -0.59 -2.01; N 0.09 -3.32 0.81; W -1.07 -3.16 -0.81; W -2.70 -0.99 1.94; W 0.86 1.96 -2.86"}, "moving_most_across_the_top": "the guest", "at_the_end": {"neighbours": {"N": {"count": 4, "shortest_Å": 2.06, "mean_Å": 2.11}, "W": {"count": 6, "shortest_Å": 2.66, "mean_Å": 2.89}}, "charge_e": 0.35, "volume_Å³": 15.9, "moment_μB": 0.0}, "jump_Å": 2.15, "neighbours_left_behind": 5, "other_atoms_that_moved_over_1_Å": [], "band": [[0.0, 0.0], [0.1, 0.08], [0.5, 0.39], [0.8, 0.26], [1.0, 0.14], [1.2, -0.09], [1.5, -0.69], [1.8, -1.28], [2.1, -1.82], [2.1, -1.85]], "moved_with_spin": false, "rise_in_the_cell's_pressure_from_start_to_top_GPa": -0.12, "estimated_change_at_a_relaxed_volume_eV": {"barrier": 0.0}}}, {"hop": 4, "cell": 3, "between_sites_of": "W", "no_binding": "The guest's places with and without the vacancy are 1.4 Å apart, so the difference between two sites might count as binding.", "doubts": ["At the start, the guest lies over 1 Å from its place in the hop of the host's own atom."], "barrier_eV": {"r²SCAN": 1.17, "PBEsol": 1.38, "RPBE": 1.22}, "end_over_start_eV": {"r²SCAN": 1.02, "PBEsol": 1.25, "RPBE": 1.08}, "substitution_energy_eV": {"r²SCAN": 2.27, "PBEsol": 2.48, "RPBE": 2.17}, "barrier_of_the_host's_own_atom_eV": {"r²SCAN": 1.4, "PBEsol": 1.37, "RPBE": 1.48}, "vacancy's_formation_energy_with_no_guest_eV": {"r²SCAN": 0.33, "PBEsol": 0.96, "RPBE": -0.12}, "log10_of_the_hop's_rate_per_s": {"100 °C": {"r²SCAN": -2.9, "PBEsol": -5.7, "RPBE": -3.6, "spread": 2.8}, "400 °C": {"r²SCAN": 4.4, "PBEsol": 2.8, "RPBE": 4.0, "spread": 1.6}}, "in_r²SCAN": {"with_no_vacancy": {"distance_from_the_site_Å": 0.1, "neighbours": {"N": {"count": 5, "shortest_Å": 2.02, "mean_Å": 2.13}, "W": {"count": 7, "shortest_Å": 2.51, "mean_Å": 3.06}}, "charge_e": 0.65, "volume_Å³": 14.8, "moment_μB": 0.0}, "at_the_start": {"neighbours": {"N": {"count": 3, "shortest_Å": 1.93, "mean_Å": 1.98}, "W": {"count": 5, "shortest_Å": 2.62, "mean_Å": 2.87}}, "charge_e": 0.42, "volume_Å³": 18.0, "moment_μB": 0.0, "atoms_near": "N 1.67 -0.44 -0.87; N -1.80 -0.63 -0.37; N 1.24 0.99 1.32; W -2.10 1.43 -0.66; W 1.10 2.49 0.04; N -0.82 2.82 0.17; W 1.00 -1.34 -2.47; W -2.51 -0.78 1.48; W -1.73 -1.18 -2.17; N -1.00 -2.07 1.97; N -0.37 -2.69 -1.72; N 0.88 2.43 -2.06; N 1.85 -1.40 2.41"}, "at_the_top": {"neighbours": {"N": {"count": 4, "shortest_Å": 1.99, "mean_Å": 2.05}, "W": {"count": 6, "shortest_Å": 2.71, "mean_Å": 3.05}}, "charge_e": 0.8, "volume_Å³": 15.0, "moment_μB": 0.0, "atoms_near": "N 1.25 1.07 -1.11; N -1.57 1.28 -0.22; N -1.37 -0.62 1.43; N 1.41 -1.54 -0.06; W -1.93 0.27 -1.89; N -0.74 -1.41 -2.21; W 0.72 0.05 -2.69; N 1.48 -0.07 2.37; N 0.82 2.37 1.27; W 0.10 -1.51 2.44; W 0.79 -2.59 -1.67; W -3.06 0.55 1.12; W 2.97 -1.12 1.31; N -0.49 -3.16 1.42"}, "moving_most_across_the_top": "N, 2.1 Å from the guest", "at_the_end": {"neighbours": {"N": {"count": 4, "shortest_Å": 1.97, "mean_Å": 2.01}, "W": {"count": 5, "shortest_Å": 2.65, "mean_Å": 2.94}}, "charge_e": 0.81, "volume_Å³": 15.3, "moment_μB": 0.0}, "jump_Å": 1.7, "neighbours_left_behind": 3, "other_atoms_that_moved_over_1_Å": [], "band": [[0.0, 0.0], [0.1, 0.33], [0.6, 1.17], [1.1, 0.94], [1.2, 1.13], [1.5, 1.13], [1.3, 1.16], [1.4, 1.15], [1.5, 1.26], [1.6, 1.24], [1.7, 1.12]], "moved_with_spin": false, "rise_in_the_cell's_pressure_from_start_to_top_GPa": 1.24, "estimated_change_at_a_relaxed_volume_eV": {"barrier": -0.04}}}], "run_times": ["r²SCAN relaxations and elastic bands in our DFT code, for a hop into a vacancy, 6 runs (111 atoms): 33 to 145 s each on one H200.", "searches for lower electronic states, and single points in r²SCAN, PBEsol and RPBE, in our DFT code, 12 runs (111 to 112 atoms): 32 to 101 s each on one H200.", "a search for paths on the learned potential PET-MAD-S 1.6, 4 runs (111 atoms): 847 to 1,292 s each on 4 vCPUs (AMD EPYC).", "r²SCAN relaxations and elastic bands in our DFT code, for a hop into a vacancy, 2 runs (111 atoms): 55 to 70 s each on one H100.", "searches for lower electronic states, and single points in r²SCAN, PBEsol and RPBE, in our DFT code, 3 runs (111 to 112 atoms): 31 to 99 s each on one H100.", "r²SCAN relaxations in our DFT code, of a guest on the host's site, 4 runs (112 atoms): 220 to 444 s each on 8 vCPUs (AMD EPYC).", "r²SCAN relaxation of an element's crystal in our DFT code, 2 runs (1 atoms): 9 to 20 s each on 8 vCPUs (AMD EPYC).", "PBEsol relaxation of an element's crystal in our DFT code, 2 runs (1 atoms): 7 to 20 s each on 8 vCPUs (AMD EPYC).", "RPBE relaxation of an element's crystal in our DFT code, 2 runs (1 atoms): 7 to 13 s each on 8 vCPUs (AMD EPYC)."]}